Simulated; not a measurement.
{"formula": "SbN2H6F5", "space_group": "Pnma", "property": "relaxed structure and formation energy", "method": {"name": "r²SCAN+rVV10", "program": "dft", "known_error": "On molecular and organic crystals with hydrogen in our tests, none with a Hubbard U, it put 14 formation energies 0.1 eV per atom below their measured enthalpies, and made volumes 5% too small, on average. Its competing phases and elements may have used any of our builds. Put on one zero, their energies agreed within 0.13 meV per atom in nine of ten, but about one magnetic run in fifty ended in another state."}, "notes": ["The values with spin–orbit coupling rest on a further run, with no atom moved. All the others leave it out.", "The hull is built from a list of measured and predicted phases of these elements, in the same method. Most of those were relaxed by a learned potential and then loosely by DFT, which in a few left the potential's cell as it was.", "The formation energy leaves out zero-point energy, which matters with so much hydrogen, and in our tests those of compounds rich in N–H bonds lay 0.06 to 0.19 eV per atom below their measured enthalpies.", "The cohesive energy is relative to free atoms, and not to free molecules.", "A label such as H1 counts that element's sites, in the structure's order.", "Our list of phases has no other structure of this formula, so none was compared.", "In a crystal of molecules, the gap in r²SCAN+rVV10 was typically 35 to 45% narrower than by G₀W₀ in our tests."], "structure": {"cell": {"a": 5.515, "b": 12.684, "c": 7.02}, "sites": [["Sb", "4c", 0.0803, 0.25, 0.0154], ["N", "8d", 0.1003, 0.0356, 0.5109], ["H", "8d", 0.0816, 0.0951, 0.4119], ["H", "8d", 0.0991, 0.0652, 0.6516], ["H", "8d", 0.2589, -0.0065, 0.4802], ["F", "4c", 0.3956, 0.25, 0.8907], ["F", "8d", 0.066, 0.0891, 0.8682], ["F", "8d", 0.2448, 0.1486, 0.2001]], "relaxed_in": "r²SCAN+rVV10", "before_relaxation": {"source": "a measured one from the Crystallography Open Database", "space_group": "Pnma", "cell": {"a": 5.649, "b": 12.88, "c": 7.039}, "sites": [["Sb", "4c", 0.0908, 0.25, 0.019], ["N", "8d", 0.0984, 0.0354, 0.5139], ["H", "8d", 0.071, 0.069, 0.412], ["H", "8d", 0.097, 0.053, 0.624], ["H", "8d", 0.245, 0.024, 0.479], ["F", "4c", 0.3947, 0.25, 0.8991], ["F", "8d", 0.0749, 0.09, 0.8691], ["F", "8d", 0.2434, 0.1504, 0.2038]]}}, "values": {"formation_energy_eV_per_atom": -1.379, "energy_above_hull_meV_per_atom": 81, "cohesive_energy_eV_per_atom": 3.58, "band_gap_eV": 5.5, "gap_is_direct": true, "least_direct_gap_eV": 5.5, "density_g_per_cm3": 3.39, "volume_Å3_per_atom": 8.77, "magnetic_order": "none", "formation_energy_with_spin_orbit_eV_per_atom": -1.375, "band_gap_with_spin_orbit_eV": 5.44, "least_direct_gap_with_spin_orbit_eV": 5.44, "dimensions_of_bonding": 0, "is_polar": false, "nearest_neighbours_Å": {"N–H": 1.03, "H–F": 1.56, "Sb–F": 1.95}, "neighbours": {"Sb": "5 F (1 at 1.95, 2 at 2.04 and 2 at 2.29 Å)", "N": "3 H (1 at 1.03, 1 at 1.05 and 1 at 1.06 Å) and 1 N at 1.44 Å", "H1": "1 N at 1.03 Å, facing 1 F at 1.87 Å (N–H···F 139°)", "H2 and H3": "1 N at 1.05 to 1.06 Å, facing 1 F at 1.56 to 1.63 Å (N–H···F 157 to 168°)", "F1": "1 Sb at 1.95 Å", "F2": "1 H at 1.56 Å (bonded to another atom) and 1 Sb at 2.29 Å", "F3": "1 H at 1.87 Å (bonded to another atom) and 1 Sb at 2.04 Å"}, "lowest_mixture_of_other_formulas": [{"formula": "(NH4)2SbF5", "space_group": "P2_1/m", "share_of_atoms": 0.694, "formation_energy_eV_per_atom": -1.366, "structure_is_from": "the Materials Project"}, {"formula": "NH4SbF6", "space_group": "C2/c", "share_of_atoms": 0.214, "formation_energy_eV_per_atom": -1.826, "structure_is_by_analogy": true}, {"formula": "NH4Sb4F13", "space_group": "I-4", "share_of_atoms": 0.056, "formation_energy_eV_per_atom": -2.12, "structure_is_from": "OQMD"}, {"formula": "N2", "space_group": "P4_2/mnm", "share_of_atoms": 0.036, "formation_energy_eV_per_atom": -0.047, "structure_is_from": "the Materials Project"}], "energy_above_that_mixture_meV_per_atom": 81}, "measured": ["The calculation began from the structure of COD 1518186 (Revue de Chimie Minerale 23, 668, 1986).", "Measured: volume 9.15 Å³/atom (293 K, diffraction)."], "notes_on_the_results": {"notes": ["DFT reaches this structure both by itself and after a learned potential has taken the relaxation's first steps. No distortion of lower symmetry was looked for, except any that an order of spins or orbitals brings, so the crystal may be unstable against one.", "The strongest bonds, judged by their lengths, form separate N₂H₆ and SbF₅ groups, and the shortest contact between those is H–F at 1.56 Å. Between atoms other than H it is N–F at 2.61 Å.", "The formation energy is relative to rhombohedral Sb, N₂ molecules, H₂ molecules and F₂ molecules.", "The relaxed crystal is itself among the listed phases, one from the Materials Project, and the Materials Project or the COD lists a sample in its space group.", "No moments survive from a start with parallel spins.", "The band gap is direct, at Γ."]}, "run_times": {"relaxation_and_ground_state": ["The learned potential PET-MAD, first guess at the structure, which DFT may not use (56 atoms): 14 s on 4 vCPUs (AMD EPYC).", "r²SCAN+rVV10 single point, 3 runs (56 atoms): from 9 s to 14 s (both of those: 16 k-points, spin-polarised) on 16 vCPUs (Intel Xeon), summing to 32 s.", "r²SCAN+rVV10 relaxation, 4 runs (56 atoms): from 19 s (18 k-points, 6 steps) to 39 s (16 k-points, 10 steps) on 16 vCPUs (Intel Xeon), summing to 1.7 min.", "r²SCAN+rVV10 single point with band energies, 2 runs (56 atoms, 24 k-points): 9 s (bands at 10 k-points) and 34 s (bands at 60 k-points) on 16 vCPUs.", "r²SCAN+rVV10+SOC single point with band energies (56 atoms, 18 k-points, bands at 11 k-points): 16 s on 16 vCPUs (AMD EPYC).", "Together these used 52 vCPU-minutes."]}}